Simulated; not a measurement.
{"formula": "Rb3K2InCl6", "space_group": "C2/m", "property": "electric field gradients and quadrupole couplings", "method": {"name": "r²SCAN+rVV10", "program": "dft", "known_error": "In our tests on 74 crystals, 83 quadrupole couplings of various elements lay typically 10% from the measured ones, and within 25% four times in five, though small ones can be far off."}, "notes": ["The gradients are for atoms at rest. Vzz is the tensor's principal value of largest size. A coupling is the size of eQVzz/h, for the isotope's tabulated quadrupole moment Q (Stone, IAEA, INDC(NDS)-0833, 2021). A site's number counts its element's sites in the structure's order.", "Spin–orbit coupling is left out, which can move the gradients at and beside In. In our tests it moved some heavy elements' by next to nothing, and Bi's in Bi₂Se₃ by over half.", "The remaining notes are on the crystal's structure and ground state.", "The gap of a halide in r²SCAN+rVV10 is typically 25 to 35% too narrow, by our tests."], "structure": {"cell": {"a": 19.704, "b": 4.529, "c": 9.066, "beta": 102.84}, "sites": [["Rb", "2a", 0, 0, 0], ["Rb", "4i", 0.3355, 0, 0.6645], ["K", "4i", 0.3323, 0, 0.1643], ["In", "2c", 0, 0, 0.5], ["Cl", "4i", 0.166, 0, 0.5947], ["Cl", "4i", 0.1692, 0, 0.078], ["Cl", "4i", 0.4952, 0, 0.2517]], "relaxed_in": "r²SCAN+rVV10", "starting_structure": "a calculated one from the Alexandria database"}, "values": {"sites": {"Rb1": {"Vzz_1e21_V_per_m2": -1.04, "asymmetry": 0.19, "isotope": "87Rb", "quadrupole_coupling_size_MHz": 3.36, "highest_NQR_line_MHz": 1.69}, "Rb2": {"Vzz_1e21_V_per_m2": -0.89, "asymmetry": 0.27, "isotope": "87Rb", "quadrupole_coupling_size_MHz": 2.87, "highest_NQR_line_MHz": 1.45}, "K": {"Vzz_1e21_V_per_m2": 0.38, "asymmetry": 0.06, "isotope": "39K", "quadrupole_coupling_size_MHz": 0.559, "highest_NQR_line_MHz": 0.28}, "In": {"Vzz_1e21_V_per_m2": 0.63, "asymmetry": 0.64, "isotope": "115In", "quadrupole_coupling_size_MHz": 11.8, "highest_NQR_line_MHz": 1.89}, "Cl1": {"Vzz_1e21_V_per_m2": 1.23, "asymmetry": 0.06, "Vzz_axis": "along its bonds to In and Rb", "isotope": "35Cl", "quadrupole_coupling_size_MHz": 2.42, "highest_NQR_line_MHz": 1.21}, "Cl2": {"Vzz_1e21_V_per_m2": -0.086, "asymmetry": 0.32, "Vzz_axis": "at 13° to its shortest bond (to K)", "isotope": "35Cl", "quadrupole_coupling_size_MHz": 0.171, "highest_NQR_line_MHz": 0.087}, "Cl3": {"Vzz_1e21_V_per_m2": -1.11, "asymmetry": 0.17, "Vzz_axis": "along its bonds to K and Rb", "isotope": "35Cl", "quadrupole_coupling_size_MHz": 2.19, "highest_NQR_line_MHz": 1.1}}}, "ground_state": {"method": "r²SCAN+rVV10", "program": "dft", "energy_above_hull_meV_per_atom": 39, "magnetic_order": "none"}, "notes_on_the_results": {"notes": ["By Löwdin's projections, Cl1's p orbital along the axis of Vzz holds 1.88 electrons, and the two across it 1.93 each on average; Cl2's p orbital along the axis of Vzz holds 1.94 electrons, and the two across it 1.94 each on average; Cl3's p orbital along the axis of Vzz holds 1.93 electrons, and the two across it 1.87 each on average. These counts move charge from anions to cations, so they compare only between sites with like neighbours, and to about 0.03 electron. In our tests an imbalance of under 0.2 electron followed the gradient poorly."]}, "run_times": {"this_property": ["r²SCAN+rVV10 single point with electric field gradients (12 atoms, 108 k-points): 12 s on 16 vCPUs (Intel Xeon).", "r²SCAN+rVV10 single point (12 atoms, 108 k-points): 20 s on 16 vCPUs (Intel Xeon).", "Together these used 8.5 vCPU-minutes."]}}